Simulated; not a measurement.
{"formula": "KCuCoSe3", "space_group": "P2_1/m", "property": "optical response and colour of a metal", "method": {"name": "r²SCAN", "program": "dft", "known_error": "In our tests on 21 metals, its reflectance near 633 nm missed the measured one by 4 percentage points in the median, but by 19 to 28 in copper, TiN and AuAl₂, and in an earlier test by 38 in VN."}, "notes": ["The spectrum is that of independent particles, without local fields or spin–orbit coupling. The free electrons' damping isn't calculated, but taken as 0.1 eV. The transitions between bands are smeared by 0.1 eV, and their lifetimes, which would smooth peaks and dips, are left out.", "A reflectance is a flat surface's at normal incidence, and the colour is that of its mirror reflection in daylight. They and ε are means over polarisations. The film is free-standing and has that mean ε, and the sunlight is AM1.5G. The sphere is far smaller than the wavelength, and a value for a range is a mean over photon energy.", "The lowest plasmon is taken as the first energy at which ε₁ rises through zero with an ε₂ under 2, or under 5 if that zero is sharp. The strongest peak of energy loss can lie far higher. Over 8 eV ε₁ often grazes zero, so the plasmon can be many eV wide, and another zero could have counted. Its energy hasn't been tested against measurement."], "structure": {"cell": {"a": 8.23, "b": 3.65, "c": 9.457, "beta": 113.91}, "sites": [["K", "2e", 0.2668, 0.25, 0.2358], ["Cu", "2e", 0.4284, 0.25, 0.8997], ["Co", "2e", 0.8276, 0.25, 0.3528], ["Se", "2e", 0.3625, 0.25, 0.6327], ["Se", "2e", 0.7458, 0.25, 0.0696], ["Se", "2e", 0.9732, 0.25, 0.6266]], "relaxed_in": "r²SCAN", "starting_structure": "a calculated one from the Open Quantum Materials Database"}, "values": {"unscreened_plasma_energy_of_free_electrons_eV": 1.85, "least_unscreened_plasma_energy_over_polarisations_eV": 0.42, "polarisation_of_plasmon_and_onset": "in the direction in which the crystal conducts best", "lowest_plasmon_eV": 16.36, "interband_onset_eV": null, "reflectance_percent": {"450 nm": 37, "550 nm": 39, "633 nm": 37, "650 nm": 36}, "permittivity_at_633_nm": {"ε1": 7.6, "ε2": 12}, "interband_ε2": {"0.5 eV": 15, "0.75 eV": 9.9, "1 eV": 4.0, "1.25 eV": 5.7, "1.5 eV": 5.8, "2 eV": 12, "3 eV": 4.5, "5 eV": 5.2}, "colour_CIELAB": {"L*": 68, "a*": -3, "b*": 3, "C*": 4}, "sunlight_absorbed_by_an_opaque_piece_percent": 65, "daylight_through_a_10_nm_film_percent": 39, "width_of_hyperbolic_range_eV": 0.05, "absorption_of_a_small_sphere_in_water_um2_per_um3": {"400 to 700 nm": 19, "700 to 1350 nm": 5.0}, "mean_interband_ε2_from_800_to_2500_nm": 7.4}, "ground_state": {"method": "r²SCAN", "program": "dft", "energy_above_hull_meV_per_atom": 52, "magnetic_order": "none"}, "notes_on_the_results": {"notes": ["The free electrons' plasma energy is 1.85 eV (2.8 along b, 1.6 at 49° from c and 0.4 at 25° from a). The plasmon is given for light polarised in the direction in which the crystal conducts best. That polarisation's ε₁ first rises through zero at 0.95 eV, but with an ε₂ of 5.1 that is too damped to count as a plasmon. The lowest zero that is sharp, or has little loss, is the plasmon at 16.36 eV.", "Up to 8 eV, the mean ε₂ of the transitions between bands has local peaks of 12 at 2.1 eV and 5.9 at 5.4 eV. For light polarised in the direction in which the crystal conducts best, the ε₂ of the transitions between bands is already over 1 at 0.3 eV, the lowest energy that is looked at, so no onset is given. A clear window, in which it stays under 1 just above the plasmon, is looked for only where the plasmon lies under 5 eV.", "At 633 nm, by axis, ε is 6.1 + 5.0i at 17° from a, 8.0 + 12i at 41° from c and 8.9 + 18i along b. Depending on the polarisation, the reflectance runs from 23 to 47%, a contrast of 23 points by the unrounded values.", "Between 0.5 and 5 eV, a small sphere of it in water absorbs with its most prominent peak at 3.28 eV, where its cross-section for each volume is 39 μm² per μm³ and ε is −0.41 + 3.8i for the polarisation that absorbs most. The sphere's plasmon needs ε₁ near −3.5 and a small ε₂.", "From 0.54 eV to 0.59 eV the crystal is hyperbolic: ε₁ is negative for one polarisation and positive for another, and in both larger in size than ε₂. The loss matters least at 0.55 eV, where ε is −16 + 13i along b and 7.5 + 3.4i at 28° from a. Its lower end is set by the positive ε₁, and just beyond it ε is 8.0 + 18i at 3° from c. Its upper end is set by the negative ε₁, and just beyond it ε is −11 + 12i along b."]}, "run_times": {"this_property": ["r²SCAN single point with independent-particle optics (12 atoms, 240 k-points, 120-point k-mesh for the optics, 178 bands, k·p interpolation between the k-points): 71 s on 16 vCPUs (Intel Xeon)."]}}